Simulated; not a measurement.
{"material": "amorphous SiO₂/largely crystalline HfO₂ with an oxide layer of 75% Ge and 25% In", "family": "dipole layers between amorphous silica and largely crystalline hafnia", "design": {"dopant": "In", "codopant": "Ge", "share": 75}, "added_cations_1e14_per_cm2": {"Ge": 5.44, "In": 1.81}, "method": "Learned potentials made this structure. NEP89 quenched the two films, and PET-MAD relaxed them, and then, with every mass set to 25 u, melted the middle of the stack at 5000 K, held it at 3200 K for 4.5 ps, cooled it to 1400 K in 9 ps and then to 100 K, and relaxed it. r²SCAN at 500 eV (PAW, Γ point, dipole correction) then relaxed it for up to 12 steps, towards 0.12 eV/Å. Atoms tagged 0 stayed where the potentials put them, and those tagged 2 moved as one body. The undoped stacks' and crystalline oxides' values were calculated beforehand in the DFT code, with the same PAW files. A threshold shift is the vacuum step of a blank, which is the same stack with a layer of HfO₂, less this stack's.", "check_against_measurements": "This method missed its check: for six elements, differences between mean shifts were 0.32 V off, where 0.25 was allowed and predicting no change gives 0.44. That supports a large change's direction, and not its size. The other quantities are unchecked. No measured shift was compared for Ge. No measured shift was compared for In.", "limits": "There is no silicon channel, gate metal or fixed charge, and the layer was put at the interface by hand. The potentials have no explicit long-range electrostatics. PET-MAD's energies favour large dipoles more than r²SCAN's do, so it probably exaggerates differences between layers. The slab's free faces can set its gap. The melt's height is fixed by an assumed volume for each oxide, which the added thickness mostly repeats.", "note": "This is one small glass. Its step scatters from glass to glass by 0.6 to 1.2 V, depending on the layer, so only the mean of many is a prediction. A state's shares are as the DFT code divides it among the atoms, and another division would give other shares.", "zero_of_the_shifts": "The blank only adds HfO₂ to HfO₂, which should shift nothing, yet its vacuum step lies 0.26 ± 0.05 V from that of the stack with no layer, for an unknown cause. So the zero of these shifts is unsure by about that much, and those from the blank were mostly more negative than the measured ones. This layer's mean shift is negative from the blank and positive from the stack with no layer, so the calculation doesn't show which way it moves a threshold.", "threshold_shift_of_all_cells_V": {"mean": -0.107, "standard_error": 0.071, "cells": 124, "mean_from_the_stack_with_no_layer": 0.168}, "r2SCAN": {"vacuum_step_hafnia_less_silica_eV": 1.548, "slab_gap_eV": 1.961, "highest_filled_state_shares": {"O": 0.95, "Si": 0.0, "Hf": 0.05, "In": 0.0, "Ge": 0.0}, "lowest_empty_state_shares": {"O": 0.57, "Si": 0.43, "Hf": 0.0, "In": 0.0, "Ge": 0.0}, "threshold_shift_V": -2.913, "largest_force_left_eV_per_angstrom": 0.1, "dopants": {"Ge": {"effective_coordination_number": 4.1, "oxygen_bond_angstrom": 1.772, "share_of_its_oxygens_on_Si": 0.22, "share_of_its_oxygens_on_Hf": 0.7}, "In": {"effective_coordination_number": 5.38, "oxygen_bond_angstrom": 2.179, "share_of_its_oxygens_on_Si": 0.3, "share_of_its_oxygens_on_Hf": 0.6}}, "Si_O_Si_bridges": 42, "oxygens_on_one_Si": 11, "O_O_bonds": 0}, "structure_from_the_learned_potentials": {"cell_angstrom": [10.5, 10.5, 29.0], "elements": "O O O O O Si Si O Si Si Si Si O O O O O O Si O O O Si O Si Si O Si Si O O O O O O Si O O O O Si O O O O Si Si Si O O O Si Si Si O O O O O O O Si O O O Si O O Si Si O O Hf O O O Hf Hf O O O O Hf O O Hf O O Hf O Hf O O O Hf O O O O O Hf Hf O O O O O O O Hf O O O O O O O Hf Hf Hf Hf O O O O O Hf O O Hf Hf O O Hf Hf O O Hf Hf O Hf Hf O O O O In O O O O Ge Ge In O Ge O O Ge Ge O Ge O O O O O", "tags": "00011101110100101100001110110011101000110001010010101100001001111000111112211211212111211122221112222112222221121112112221112222221211211211122111111111111111111111111", "positions_angstrom": [[0.65, 7.372, 8.598], [7.923, 1.244, 8.827], [8.606, 9.774, 5.814], [2.001, 1.998, 17.781], [2.891, 9.286, 10.756], [8.184, 6.269, 9.821], [7.054, 9.508, 6.256], [7.027, 5.55, 10.69], [8.782, 2.568, 8.805], [5.337, 6.587, 13.426], [3.577, 5.791, 7.189], [4.338, 0.529, 16.356], [9.646, 9.429, 8.121], [1.666, 3.479, 5.262], [8.898, 7.711, 10.112], [0.365, 2.667, 7.36], [2.989, 0.211, 13.54], [2.598, 6.691, 10.954], [6.63, 6.561, 6.992], [2.725, 1.775, 6.883], [2.504, 6.864, 6.589], [7.392, 6.573, 8.436], [2.749, 1.417, 12.576], [1.711, 1.089, 11.334], [5.819, 4.587, 11.26], [6.426, 0.661, 8.564], [5.816, 0.712, 10.07], [0.015, 4.233, 10.602], [10.016, 9.482, 6.553], [9.395, 3.806, 5.489], [9.818, 2.82, 9.959], [9.499, 5.28, 9.888], [3.628, 1.811, 15.705], [0.58, 0.2, 6.37], [4.174, 1.843, 11.877], [1.262, 1.297, 7.373], [8.175, 3.65, 7.802], [7.003, 2.709, 5.562], [6.364, 3.042, 11.194], [4.368, 4.674, 10.515], [0.353, 3.848, 6.213], [1.536, 0.612, 8.802], [5.041, 6.431, 7.28], [2.066, 2.774, 13.313], [3.737, 4.37, 6.443], [2.913, 8.014, 11.896], [5.783, 1.675, 5.872], [3.136, 2.977, 5.878], [8.211, 1.408, 15.141], [4.432, 2.27, 5.145], [3.289, 9.754, 16.401], [7.929, 3.869, 6.215], [2.903, 5.314, 10.203], [1.694, 10.339, 10.313], [6.676, 9.743, 7.829], [6.801, 7.912, 6.087], [5.627, 1.62, 7.506], [6.175, 0.134, 5.43], [4.404, 7.613, 12.558], [0.434, 5.36, 6.83], [0.163, 8.031, 6.136], [10.133, 8.447, 9.336], [0.353, 9.414, 10.391], [5.544, 5.136, 12.73], [10.491, 4.254, 12.209], [0.928, 6.899, 7.043], [2.892, 5.455, 8.62], [7.207, 5.324, 6.105], [5.72, 1.545, 11.532], [1.169, 4.172, 13.354], [1.601, 4.299, 10.32], [2.228, 5.406, 13.505], [1.804, 2.586, 15.815], [1.416, 0.154, 21.842], [10.16, 8.259, 23.852], [10.139, 6.645, 20.276], [4.992, 5.417, 19.715], [3.163, 1.57, 22.326], [6.209, 3.183, 17.27], [8.033, 5.076, 17.637], [6.665, 0.2, 23.797], [4.52, 3.505, 19.234], [10.161, 6.819, 22.329], [5.31, 8.722, 18.185], [3.103, 1.272, 20.163], [0.023, 2.615, 18.739], [4.912, 7.933, 22.039], [8.476, 7.433, 18.49], [8.708, 0.051, 19.588], [4.906, 5.996, 17.801], [4.913, 9.406, 23.427], [8.424, 5.405, 21.843], [3.162, 0.201, 23.799], [8.409, 7.931, 22.041], [10.211, 7.765, 17.385], [8.314, 9.72, 17.508], [2.763, 4.393, 16.089], [6.659, 8.259, 23.855], [4.912, 2.685, 22.035], [6.664, 5.45, 23.798], [4.913, 4.156, 23.426], [1.181, 5.683, 19.547], [6.582, 6.626, 20.209], [10.165, 5.45, 23.802], [3.163, 5.451, 23.8], [3.163, 8.261, 23.853], [8.424, 0.153, 21.843], [1.415, 5.403, 21.843], [10.165, 0.199, 23.8], [9.388, 4.767, 16.086], [10.368, 1.34, 20.301], [8.413, 2.682, 22.04], [3.124, 6.297, 20.027], [6.98, 9.452, 19.67], [0.116, 9.122, 15.962], [1.412, 7.932, 22.042], [3.23, 9.297, 19.605], [6.299, 5.033, 16.578], [3.161, 6.821, 22.328], [6.66, 6.82, 22.329], [1.413, 9.406, 23.428], [9.276, 6.875, 15.555], [8.418, 1.96, 18.623], [0.24, 5.81, 17.537], [4.917, 0.158, 21.842], [10.164, 3.009, 23.85], [8.413, 9.405, 23.428], [6.661, 3.01, 23.852], [1.415, 2.682, 22.039], [1.415, 4.155, 23.428], [8.371, 5.666, 19.655], [3.165, 3.01, 23.852], [2.407, 7.281, 15.897], [5.0, 10.286, 19.625], [6.662, 1.572, 22.327], [9.87, 4.264, 19.585], [10.095, 9.244, 20.084], [8.416, 4.155, 23.427], [1.312, 10.063, 19.712], [6.388, 1.439, 20.079], [9.668, 0.441, 16.212], [10.164, 1.569, 22.326], [4.914, 5.406, 21.841], [1.365, 8.044, 18.495], [4.729, 0.854, 17.931], [0.028, 0.395, 18.121], [1.913, 9.415, 14.779], [6.796, 7.243, 13.666], [6.52, 0.796, 12.741], [6.856, 4.183, 19.81], [0.806, 0.934, 15.191], [6.785, 2.7, 18.864], [2.916, 5.809, 15.132], [3.404, 7.99, 17.717], [1.772, 3.738, 19.432], [3.1, 2.603, 19.022], [4.698, 6.094, 14.875], [0.381, 4.07, 14.745], [7.067, 8.471, 18.041], [7.011, 0.391, 14.432], [8.097, 9.425, 14.604], [7.792, 7.729, 15.026], [6.78, 7.46, 16.447], [5.646, 0.077, 15.464], [7.657, 4.739, 15.15], [1.854, 8.234, 13.055], [10.202, 2.884, 16.765]]}, "structure_after_r2SCAN": {"cell_angstrom": [10.5, 10.5, 29.0], "elements": "O O O O O Si Si O Si Si Si Si O O O O O O Si O O O Si O Si Si O Si Si O O O O O O Si O O O O Si O O O O Si Si Si O O O Si Si Si O O O O O O O Si O O O Si O O Si Si O O Hf O O O Hf Hf O O O O Hf O O Hf O O Hf O Hf O O O Hf O O O O O Hf Hf O O O O O O O Hf O O O O O O O Hf Hf Hf Hf O O O O O Hf O O Hf Hf O O Hf Hf O O Hf Hf O Hf Hf O O O O In O O O O Ge Ge In O Ge O O Ge Ge O Ge O O O O O", "tags": "00011101110100101100001110110011101000110001010010101100001001111000111112211211212111211122221112222112222221121112112221112222221211211211122111111111111111111111111", "positions_angstrom": [[0.65, 7.372, 8.598], [7.923, 1.244, 8.827], [8.606, 9.774, 5.814], [1.652, 2.163, 17.589], [2.843, 9.347, 10.69], [8.178, 6.271, 9.811], [7.054, 9.508, 6.256], [7.036, 5.541, 10.679], [8.732, 2.592, 8.851], [5.193, 6.66, 13.329], [3.577, 5.791, 7.189], [4.005, 0.694, 16.204], [9.646, 9.429, 8.121], [1.666, 3.479, 5.262], [8.896, 7.701, 10.115], [0.365, 2.667, 7.36], [2.801, 0.323, 13.445], [2.452, 6.754, 10.863], [6.63, 6.561, 6.992], [2.725, 1.775, 6.883], [2.504, 6.864, 6.589], [7.392, 6.573, 8.436], [2.577, 1.551, 12.507], [1.545, 1.157, 11.28], [5.774, 4.638, 11.236], [6.426, 0.661, 8.564], [5.732, 0.742, 10.018], [-0.019, 4.29, 10.529], [10.016, 9.482, 6.553], [9.395, 3.806, 5.489], [9.792, 2.842, 9.975], [9.48, 5.279, 9.716], [3.323, 1.972, 15.509], [0.58, 0.2, 6.37], [3.988, 1.954, 11.739], [1.262, 1.297, 7.373], [8.175, 3.65, 7.802], [7.003, 2.709, 5.562], [6.25, 3.081, 11.098], [4.334, 4.779, 10.49], [0.353, 3.848, 6.213], [1.536, 0.612, 8.802], [5.041, 6.431, 7.28], [1.878, 2.93, 13.165], [3.737, 4.37, 6.443], [2.775, 8.073, 11.822], [5.783, 1.675, 5.872], [3.136, 2.977, 5.878], [7.869, 1.628, 15.034], [4.432, 2.27, 5.145], [2.948, 9.937, 16.267], [7.929, 3.869, 6.215], [2.848, 5.36, 10.202], [1.625, 10.38, 10.315], [6.676, 9.743, 7.829], [6.801, 7.912, 6.087], [5.627, 1.62, 7.506], [6.175, 0.134, 5.43], [4.251, 7.648, 12.439], [0.434, 5.36, 6.83], [0.163, 8.031, 6.136], [10.124, 8.442, 9.341], [0.304, 9.431, 10.39], [5.471, 5.194, 12.687], [10.351, 4.46, 12.102], [0.928, 6.899, 7.043], [2.892, 5.455, 8.62], [7.207, 5.324, 6.105], [5.538, 1.616, 11.447], [1.012, 4.346, 13.256], [1.571, 4.306, 10.284], [2.102, 5.543, 13.374], [1.506, 2.751, 15.663], [0.978, 0.346, 21.626], [9.722, 8.451, 23.636], [9.715, 6.85, 20.055], [4.6, 5.592, 19.505], [2.725, 1.763, 22.109], [5.836, 3.335, 17.02], [7.709, 5.211, 17.439], [6.226, 0.393, 23.58], [4.152, 3.67, 19.015], [9.723, 7.011, 22.112], [4.914, 8.893, 18.006], [2.664, 1.477, 19.964], [-0.361, 2.814, 18.548], [4.473, 8.126, 21.822], [8.01, 7.572, 18.309], [8.283, 0.272, 19.385], [4.599, 6.145, 17.586], [4.474, 9.599, 23.211], [7.985, 5.598, 21.626], [2.724, 0.394, 23.582], [7.971, 8.124, 21.824], [9.788, 8.052, 17.32], [8.014, 9.844, 17.304], [2.511, 4.546, 15.971], [6.22, 8.452, 23.639], [4.474, 2.877, 21.819], [6.226, 5.642, 23.581], [4.474, 4.349, 23.209], [0.771, 5.883, 19.358], [6.157, 6.804, 20.006], [9.727, 5.642, 23.586], [2.724, 5.644, 23.584], [2.725, 8.454, 23.636], [7.985, 0.346, 21.626], [0.976, 5.596, 21.627], [9.726, 0.392, 23.584], [9.098, 4.994, 15.936], [9.944, 1.517, 20.089], [7.975, 2.875, 21.824], [2.73, 6.495, 19.774], [6.584, 9.66, 19.443], [-0.168, 9.322, 15.832], [0.974, 8.124, 21.825], [2.837, 9.512, 19.418], [5.992, 5.189, 16.376], [2.723, 7.014, 22.111], [6.222, 7.013, 22.112], [0.975, 9.599, 23.211], [8.984, 7.118, 15.438], [8.023, 2.147, 18.39], [-0.144, 6.066, 17.379], [4.479, 0.35, 21.626], [9.726, 3.202, 23.633], [7.975, 9.598, 23.211], [6.223, 3.203, 23.635], [0.977, 2.874, 21.822], [0.977, 4.348, 23.211], [7.96, 5.833, 19.461], [2.727, 3.202, 23.636], [2.194, 7.451, 15.708], [4.615, 10.471, 19.449], [6.224, 1.765, 22.11], [9.492, 4.454, 19.402], [9.665, 9.412, 19.726], [7.978, 4.348, 23.21], [0.918, 10.258, 19.53], [5.997, 1.628, 19.877], [9.378, 0.648, 16.037], [9.726, 1.761, 22.109], [4.476, 5.599, 21.625], [1.01, 8.232, 18.325], [4.384, 1.05, 17.764], [-0.312, 0.636, 17.907], [1.622, 9.557, 14.656], [6.62, 7.389, 13.484], [6.283, 0.871, 12.659], [6.451, 4.361, 19.572], [0.505, 1.128, 14.976], [6.374, 2.87, 18.632], [2.718, 5.957, 15.03], [3.026, 8.143, 17.594], [1.391, 3.944, 19.197], [2.714, 2.804, 18.831], [4.513, 6.18, 14.751], [0.177, 4.282, 14.61], [6.669, 8.652, 17.836], [6.713, 0.551, 14.368], [7.819, 9.622, 14.441], [7.52, 7.936, 14.882], [6.416, 7.697, 16.223], [5.33, 0.204, 15.348], [7.393, 4.973, 14.957], [1.68, 8.352, 12.924], [9.864, 3.078, 16.569]]}, "run_times": ["melt and quench of 2 cells with the learned potential PET-MAD, 64 runs (167 atoms): 2,345 to 8,513 s each on 4 vCPUs (AMD EPYC, Intel Xeon).", "r²SCAN relaxation, 126 runs (167 atoms): 116 to 744 s each on 16 vCPUs (AMD EPYC, Intel Xeon).", "HSE06 single point, 4 runs (167 atoms): 436 to 985 s each on 16 vCPUs (AMD EPYC, Intel Xeon).", "r²SCAN relaxation (167 atoms): 988 s on 16 vCPUs (Intel Xeon)."]}